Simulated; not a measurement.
{"formula": "MgCdZn2Se4", "space_group": "I-42m", "property": "self-trapping of a carrier as a small polaron", "of": {"carrier": "hole"}, "method": {"name": "r²SCAN+rVV10 supercell at one k-point, searched from several distortions in PBEsol, with the carrier's self-interaction avoided by taking its energy from an orbital of the distorted, neutral cell and its forces from a run with a twentieth of it, and corrected for the cell's size", "program": "VASP 6.6.1, with our DFT code for the permittivities, and pydefect 0.10.1 for the correction", "known_error": "In 34 cases in oxides and halides, of which only three were free holes, it agreed with measurement on whether a carrier traps itself."}, "notes": ["A starting distortion around a single atom was calculated for Se, and for no other element.", "The remaining notes are on the crystal's structure and ground state.", "The gap in r²SCAN+rVV10 is typically 20 to 30% too narrow, by our tests."], "structure": {"cell": {"a": 5.795, "c": 11.774}, "sites": [["Mg", "2a", 0, 0, 0], ["Cd", "2b", 0, 0, 0.5], ["Zn", "4d", 0, 0.5, 0.25], ["Se", "8i", 0.2438, 0.2438, 0.1343]], "relaxed_in": "r²SCAN+rVV10", "starting_structure": "a calculated one from the Alexandria database"}, "values": {"trapping_energy_eV": 0.0}, "ground_state": {"method": "r²SCAN+rVV10", "program": "our DFT code", "energy_above_hull_meV_per_atom": 22, "magnetic_order": "none"}, "notes_on_the_results": {"notes": ["The supercell has 48 atoms, and its images lie 10.9 Å apart. In that cell, at one mean-value k-point, away from Γ, VASP relaxed three starting distortions with PBEsol, and then with r²SCAN+rVV10 the lowest that stayed localised and the likeliest that didn't. In r²SCAN+rVV10, at that k-point, the undistorted cell's highest filled orbital is 83% on Se, 10% on Zn and 7% on Cd, counting only what lies within spheres about the atoms.", "No self-trapped hole was found. Held on a single Se (one with 1 Cd, 1 Mg and 2 Zn neighbours), it costs 0.38 eV more than a free hole at the valence-band top, and is on the verge of spreading out. So the trapping energy is given as 0. A large polaron, wider than the cell, isn't ruled out."]}, "run_times": {"this_property": ["Our DFT code, r²SCAN single point, 2 runs (8 atoms): 9 s (75 k-points) and 13 s (200 k-points) on 4 vCPUs (AMD EPYC).", "Our DFT code, r²SCAN single point with band energies, 2 runs (8 atoms, 75 k-points): 9 s (bands at 3 k-points) and 21 s (bands at 49 k-points) on 4 vCPUs (AMD EPYC).", "Our DFT code, r²SCAN DFPT Γ-point phonons, permittivity and Born charges with their ground state (8 atoms, 75 k-points, 6×6×6 k-mesh for the density and further k-points of its own for the field's response): 40 s on 16 vCPUs (AMD EPYC).", "pydefect, finite-size charge corrections, 4 runs: 2 to 3 s each on 4 vCPUs (AMD EPYC), summing to 10 s."]}}